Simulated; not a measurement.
{"formula": "C7H5CuN6S", "space_group": "P2_1/c", "property": "band gap under pressure", "method": {"name": "r²SCAN+rVV10, from cells of slightly less and more volume with the shape and atoms relaxed, at 0 K", "program": "dft", "known_error": "In our tests of r²SCAN on nine mostly stiff crystals without moments, the gap's dE/d ln V was on average 1.0 eV from the measured one and its dE/dP 7 meV per GPa, though a soft crystal's error per GPa can be many times that."}, "notes": ["Its molecules, chains or layers are only weakly bound to one another, so the modulus, and any slope per GPa, is rough.", "The remaining notes are on the crystal's structure and ground state.", "r²SCAN+rVV10 puts Cu's and Ag's filled d levels too high, so such a compound's gap is typically 0.6 to 1.1 eV too narrow, and can close."], "caution": "Some of these results are doubtful; see the notes after them.", "values": {"gap_slope_with_pressure_meV_per_GPa": -0.2, "gap_slope_with_log_volume_eV": 0.0, "least_direct_gap_slope_with_log_volume_eV": -0.3, "hydrostatic_bulk_modulus_GPa": 17.3}, "structure": {"cell": {"a": 5.622, "b": 17.792, "c": 8.945, "beta": 102.05}, "sites": [["Cu", "4e", 0.159, 0.028, 0.3503], ["C", "4e", 0.084, 0.1752, 0.521], ["C", "4e", 0.2078, 0.1951, 0.9776], ["C", "4e", 0.2317, 0.2274, 0.4561], ["C", "4e", 0.3483, 0.1456, 0.9157], ["C", "4e", 0.384, 0.5381, 0.283], ["C", "4e", 0.4027, 0.2024, 0.3739], ["C", "4e", 0.4613, 0.7458, 0.6855], ["N", "4e", 0.0641, 0.6972, 0.8877], ["N", "4e", 0.0783, 0.5763, 0.9121], ["N", "4e", 0.0777, 0.0997, 0.5039], ["N", "4e", 0.1615, 0.6348, 0.8478], ["N", "4e", 0.4488, 0.0265, 0.2737], ["N", "4e", 0.4923, 0.6719, 0.6648], ["H", "4e", 0.0783, 0.1738, 0.0413], ["H", "4e", 0.3858, 0.6366, 0.7158], ["H", "4e", 0.326, 0.7396, 0.2509], ["H", "4e", 0.3354, 0.0852, 0.9262], ["H", "4e", 0.4295, 0.1431, 0.3568], ["S", "4e", 0.1526, 0.5527, 0.3638]], "relaxed_in": "r²SCAN+rVV10", "starting_structure": "a measured one from the Crystallography Open Database"}, "ground_state": {"method": "r²SCAN+rVV10", "program": "dft", "energy_above_hull_meV_per_atom": 270, "band_gap_eV": 0.78, "magnetic_order": "none"}, "notes_on_the_results": {"notes": ["With 2% less and more volume (steps of 0.02 in ln V), and the shape and atoms relaxed, the pressure changes by +0.37 and −0.32 GPa, which is a bulk modulus of 17.3 GPa. Each 1% of volume changes a by 0.18%, b by 0.01% and c by 0.71%, and the angles too.", "The r²SCAN+rVV10 gap changes by 0 meV when squeezed and by 0 meV when stretched, so dE/d ln V is 0.00 eV and dE/dP is −0.2 meV per GPa.", "The least direct gap changes by +6 meV when squeezed and by −6 meV when stretched, so its dE/d ln V is −0.30 eV and its dE/dP is 17.1 meV per GPa.", "A slope of under 1 eV in the volume is within the method's error, so even its sign is unsure.", "The remaining notes are on the crystal's structure and ground state.", "Its volume ends 5% smaller than in the measured structure from which it began. The calculation leaves out thermal and zero-point expansion."]}, "run_times": {"this_property": ["r²SCAN+rVV10 relaxation in a fixed cell, 7 runs (80 atoms, 56 k-points): from 53 s (1 step) to 4.0 min (9 steps) on 16 vCPUs (Intel Xeon), summing to 19 min.", "r²SCAN+rVV10 single point with band energies, 3 runs (80 atoms, 30 k-points): from 59 s to 81 s (both of those: bands at 36 k-points) on 16 vCPUs (Intel Xeon), summing to 3.5 min.", "Together these used 6.0 vCPU-hours."]}}